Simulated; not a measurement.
{"material": "amorphous Si₆₅Al₂₀Ca₁₅ oxide", "family": "silicate glasses and oxynitrides", "design": {"base": "Si", "second": "Ca", "second_percent": 15, "third": "Al", "third_percent": 20, "fourth": null, "fourth_percent": 0, "nitrogen": 0}, "nominal_atomic_percent": {"Al": 7.27, "Ca": 5.45, "O": 63.64, "Si": 23.64}, "method": "One cell of this glass, which learned potentials quenched from the melt and DFT then relaxed. One cell's values scatter about the glass's. Springs kept the hot anions from pairing. So fast a quench leaves more disorder than a real glass has, and the composition may really crystallise or unmix. VASP then calculated the cells in r²SCAN+rVV10 at one k-point, without spin. A cell counts as relaxed if no force is over 0.15 eV/Å. A learned potential proposes how the ions follow a strain or a field, and directions in which it slides are pinned. That can leave one cell's modulus a fifth too high. The moduli are Voigt's averages, an upper bound. Neighbours are counted within 1.32 times the cation's usual distance to its three nearest anions, and their means are over the cations. The mean bond length averages each kind of bond's median. The formation energy is from the elements' crystals and molecules, whose runs had their own cutoff and k-meshes, with no correction. The electrons' responses are plain r²SCAN's. The spectrum is of independent electrons on a finer mesh, with the empty bands raised by HSE06's shift. Tauc's line is fitted where α is 30,000 to 200,000 per cm, and no gap is given where it ends well below the cells' lowest transitions. The index is at 633 nm, from ε∞ in a finite field, with that spectrum's dispersion.", "check_against_measurements": {"summary": "Against measurements on dense films and bulk glasses of oxides and oxynitrides, this method's mean error, and its root-mean-square error in a change, were: density 1% low and 5% (45 cases); Young's modulus 18% low and 21% (29 cases); index 1% high and 3% (34 cases); dielectric constant κ 3% low and 37% (76 cases); Tauc gap 13% low and 23% (31 cases, and 1 with no value). Over amorphous materials of all sorts, they were 1% high and 2% for 50 bond lengths, and 1% high and 13% for 53 coordination numbers. No formation energy or thermal conductivity was compared.", "properties": {"density": {"bar": "met", "least_change_taken_as_resolved": "12%"}, "Young's modulus": {"bar": "missed, with an error in a change of 21% (23% among films), against a bar of 11% and 64% for predicting no change", "least_change_taken_as_resolved": "26%"}, "refractive index": {"bar": "missed, with an error in a change of 4.1% among films, against a bar of 3.5% and 19% for predicting no change", "least_change_taken_as_resolved": "7%"}, "dielectric constant κ": {"bar": "missed, with an error in a change of 37% (45% among films), against a bar of 15% and 90% for predicting no change", "least_change_taken_as_resolved": "45%"}, "Tauc gap": {"bar": "missed, with an error in a change of 23%, against a bar of 9% and 39% for predicting no change", "least_change_taken_as_resolved": "26%"}, "mean bond length": {"bar": "missed, with an error in a change of 2.7% among films, against a bar of 2% and 22% for predicting no change", "least_change_taken_as_resolved": "4%"}, "mean coordination number": {"bar": "missed, with an error in a change of 13% (15% among films), against a bar of 10% and 69% for predicting no change", "least_change_taken_as_resolved": "17%"}}}, "atoms_in_the_cell": {"Al": 8, "Ca": 6, "O": 66, "Si": 24}, "density_g_per_cm3": 2.449, "youngs_modulus_gpa": 59.363, "mean_coordination": 4.237, "mean_bond_length_angstrom": 1.808, "formation_energy_ev_per_atom": -3.08, "static_dielectric_constant": 5.907, "refractive_index": 1.53, "tauc_gap_ev": 6.867, "bulk_modulus_gpa": 41.215, "shear_modulus_gpa": 23.558, "electronic_dielectric_constant": 2.311, "hse06_gap_between_levels_at_gamma_ev": 5.356, "failures": [], "structure_from_the_learned_potential": {"cubic_cell_side_angstrom": 11.515, "positions_angstrom": {"Al": [[1.736, 1.036, 6.95], [6.248, 5.494, 0.545], [6.643, 8.662, 5.551], [5.453, 0.837, 0.052], [3.697, 10.07, 5.322], [4.696, 4.235, 7.026], [9.831, 0.754, 11.463], [11.143, 8.418, 10.793]], "Ca": [[10.022, 0.058, 7.724], [6.25, 5.537, 3.753], [10.727, 3.084, 2.014], [9.899, 5.629, 0.003], [3.701, 7.233, 0.94], [6.35, 1.866, 8.515]], "O": [[1.326, 10.884, 1.975], [1.324, 0.223, 8.431], [10.858, 0.649, 10.021], [6.716, 1.977, 10.874], [4.108, 2.307, 4.329], [1.865, 0.06, 11.017], [9.774, 7.464, 3.239], [5.841, 11.119, 7.674], [3.895, 10.331, 3.565], [5.792, 4.282, 8.412], [4.232, 2.049, 0.228], [7.967, 0.921, 7.092], [2.746, 4.163, 11.363], [1.908, 7.379, 8.079], [10.134, 7.809, 0.63], [7.795, 10.415, 9.106], [0.104, 1.042, 6.219], [8.45, 5.622, 4.588], [10.471, 9.806, 2.273], [1.354, 4.844, 9.234], [11.307, 0.059, 3.949], [2.859, 3.19, 2.221], [9.9, 6.388, 6.658], [5.872, 0.604, 5.347], [3.225, 4.902, 7.559], [0.613, 4.963, 6.771], [0.017, 6.932, 9.962], [5.067, 9.22, 5.866], [5.641, 6.751, 10.978], [7.651, 10.103, 5.836], [5.37, 11.436, 1.525], [4.101, 6.263, 3.281], [4.92, 5.071, 5.484], [10.43, 2.547, 4.12], [7.782, 8.396, 10.726], [4.812, 2.465, 6.858], [7.377, 7.315, 6.413], [9.199, 2.414, 0.024], [5.388, 8.812, 1.861], [9.649, 5.039, 2.203], [1.886, 2.712, 7.369], [1.299, 2.383, 10.059], [3.265, 0.407, 6.033], [8.054, 8.917, 1.925], [0.993, 9.175, 11.47], [3.35, 9.77, 0.951], [7.407, 6.323, 9.189], [11.058, 5.536, 4.439], [6.696, 7.893, 3.965], [1.491, 2.065, 4.216], [0.087, 4.208, 0.076], [2.33, 9.368, 6.172], [8.082, 3.628, 9.353], [5.799, 8.715, 9.127], [4.967, 4.496, 1.148], [7.627, 4.519, 0.139], [2.552, 4.463, 4.529], [2.981, 6.869, 5.658], [6.797, 6.565, 1.819], [0.519, 7.516, 5.898], [2.599, 6.851, 10.642], [8.753, 10.909, 11.454], [10.091, 9.371, 9.768], [5.467, 11.255, 10.175], [7.894, 4.827, 7.034], [10.74, 0.799, 1.441]], "Si": [[4.507, 10.215, 2.091], [4.517, 1.444, 5.631], [11.491, 1.523, 4.651], [2.728, 3.012, 3.82], [8.638, 9.754, 10.346], [0.979, 0.805, 9.885], [3.583, 5.74, 4.699], [6.926, 11.406, 6.401], [1.873, 10.348, 0.554], [7.874, 3.09, 10.931], [6.141, 10.323, 9.057], [1.33, 3.867, 10.667], [7.29, 4.838, 8.526], [9.747, 5.871, 3.549], [1.785, 4.264, 7.626], [1.994, 7.844, 6.493], [8.39, 6.126, 6.182], [1.563, 6.656, 9.494], [6.748, 8.105, 2.39], [11.321, 6.084, 5.943], [3.762, 3.42, 0.87], [9.615, 8.499, 2.014], [11.32, 11.148, 2.421], [6.607, 7.555, 9.961]]}}, "structure_relaxed_by_dft": {"cubic_cell_side_angstrom": 11.402, "positions_angstrom": {"Al": [[1.766, 1.014, 6.903], [6.18, 5.423, 0.512], [6.536, 8.521, 5.518], [5.397, 0.799, 0.038], [3.641, 10.006, 5.271], [4.706, 4.239, 6.958], [9.794, 0.744, 11.382], [10.975, 8.364, 10.656]], "Ca": [[9.896, 11.371, 7.678], [6.173, 5.244, 3.573], [10.724, 3.073, 2.063], [9.79, 5.558, 11.364], [3.616, 7.14, 0.969], [6.302, 1.817, 8.422]], "O": [[1.346, 10.729, 2.05], [1.469, 0.206, 8.402], [10.812, 0.622, 9.938], [6.685, 1.899, 10.771], [4.067, 2.313, 4.218], [1.902, 0.141, 11.012], [9.664, 7.362, 3.21], [5.757, 11.04, 7.53], [3.852, 10.249, 3.531], [5.733, 4.236, 8.399], [4.185, 2.003, 0.269], [7.921, 0.904, 6.987], [2.823, 4.186, 11.219], [1.855, 7.359, 7.973], [9.979, 7.749, 0.603], [7.653, 10.37, 9.017], [0.101, 1.045, 6.249], [8.311, 5.521, 4.518], [10.359, 9.708, 2.291], [1.366, 4.835, 9.135], [11.169, 0.054, 3.999], [2.738, 3.207, 2.181], [9.781, 6.293, 6.562], [5.863, 0.621, 5.195], [3.233, 4.922, 7.467], [0.614, 4.909, 6.698], [11.36, 6.875, 9.83], [4.98, 9.127, 5.832], [5.532, 6.65, 10.838], [7.577, 9.954, 5.744], [5.375, 11.274, 1.499], [4.06, 6.188, 3.188], [4.927, 5.074, 5.414], [10.24, 2.533, 4.159], [7.627, 8.35, 10.643], [4.836, 2.481, 6.733], [7.275, 7.219, 6.426], [9.176, 2.401, 0.042], [5.302, 8.657, 1.867], [9.51, 4.939, 2.141], [1.958, 2.694, 7.282], [1.325, 2.406, 9.964], [3.27, 0.427, 5.943], [7.933, 8.856, 1.963], [0.906, 9.171, 11.332], [3.316, 9.636, 0.933], [7.392, 6.242, 9.131], [10.94, 5.417, 4.351], [6.593, 7.705, 3.966], [1.417, 2.092, 4.188], [0.161, 4.237, 0.125], [2.23, 9.36, 6.09], [8.055, 3.533, 9.242], [5.712, 8.599, 8.957], [4.99, 4.39, 1.244], [7.548, 4.453, 0.103], [2.534, 4.461, 4.526], [2.984, 6.89, 5.569], [6.778, 6.466, 1.773], [0.498, 7.437, 5.768], [2.52, 6.852, 10.549], [8.676, 10.819, 11.366], [9.927, 9.296, 9.605], [5.31, 11.143, 10.025], [7.79, 4.713, 6.947], [10.698, 0.805, 1.474]], "Si": [[4.473, 10.084, 2.068], [4.516, 1.458, 5.516], [11.32, 1.528, 4.689], [2.661, 3.023, 3.785], [8.496, 9.688, 10.244], [1.042, 0.817, 9.821], [3.583, 5.736, 4.645], [6.881, 11.287, 6.274], [1.852, 10.261, 0.587], [7.835, 3.019, 10.822], [6.004, 10.218, 8.911], [1.377, 3.886, 10.572], [7.248, 4.759, 8.461], [9.608, 5.768, 3.489], [1.81, 4.244, 7.538], [1.948, 7.82, 6.394], [8.263, 6.029, 6.108], [1.513, 6.63, 9.381], [6.665, 7.971, 2.405], [11.198, 5.998, 5.845], [3.741, 3.386, 0.89], [9.488, 8.42, 2.008], [11.225, 11.029, 2.471], [6.511, 7.468, 9.839]]}}, "run_times": ["melt and quench on the learned potential PET-MAD-S 1.6 (with VASP's single points, to correct its pressure), 6 runs (99 to 104 atoms): 6,568 to 9,669 s each on 4 vCPUs (AMD EPYC).", "r²SCAN+rVV10 relaxation in VASP, 6 runs (99 to 104 atoms): 301 to 1,063 s each on 16 vCPUs (AMD EPYC, Intel Xeon).", "r²SCAN response to a field in VASP, 4 runs (99 to 104 atoms): 768 to 3,261 s each on 16 vCPUs (AMD EPYC, Intel Xeon).", "r²SCAN response to a field in VASP (again, by damped steps, as the Born charges had missed their sum rule) (102 atoms): 1,684 s on 16 vCPUs (Intel Xeon).", "r²SCAN+rVV10 force constants in VASP, 4 runs (99 to 104 atoms): 548 to 1,252 s each on 16 vCPUs (AMD EPYC, Intel Xeon).", "r²SCAN+rVV10 elastic constants in VASP, 5 runs (99 to 104 atoms): 828 to 1,751 s each on 16 vCPUs (AMD EPYC, Intel Xeon).", "HSE06 levels in VASP, 4 runs (99 to 104 atoms): 127 to 315 s each on 16 vCPUs (AMD EPYC, Intel Xeon).", "r²SCAN optical spectrum in VASP, 4 runs (99 to 104 atoms): 637 to 753 s each on 16 vCPUs (AMD EPYC).", "r²SCAN+rVV10 elastic constants in VASP, with no result: 1,093 s on 16 vCPUs (AMD EPYC)."]}